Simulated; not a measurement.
{"formula": "Ba4Fe3O10", "space_group": "Cmce", "property": "orbital make-up of the electronic states", "method": {"name": "r²SCAN+U (U = 2.5 eV on Fe), with Löwdin's projections of the states", "program": "our DFT code", "known_error": "In our tests on eleven compounds of Cr to Ni, VASP's U, which acts on other orbitals than our DFT code's, gave the d states 1 to 9 points more of the valence edge, in one made the lowest empty state another band's, and moved the d states' centre up by up to 0.4 eV and the anion's p down by up to 0.6 in the five where those were compared, while another choice of orbitals often changes a share by 10 to 60% of itself."}, "notes": ["Our DFT code projects the states on free atoms' orbitals, made orthogonal by Löwdin's method, and our own script averages over energy, so counts and shares are approximate.", "A shell's centre is the mean energy of the middle 80% of its filled states, over all its element's atoms, and its marks are the means around their 10% and 90% points. Its count includes its share of the bonds, so a formally empty shell has one too.", "What a shell has below the lowest energy that is counted, as in the 2s bands of N, O and F, is left out, so its count can be short.", "Energies are from the valence-band top, and states are counted down to −12 eV, or −17 for Ba 5p. A shell may have gaps between its marks, so its centre is a mean and needn't be a level. Weight in a distant band can pull a mark far out, and the centre too.", "The U lowers the filled states of the shell that it acts on and raises the empty ones, so these figures depend on its size.", "The shares of the highest filled and the lowest empty state are means over any states that are degenerate with them. Those within 0.3 eV can differ, since a flatter band nearby can outweigh that state.", "The rest of the states lies in shells that aren't named, such as most elements' outer s, or in no orbital, as between the atoms. Most metals' empty p shells aren't projected on, so their neighbours' counts and shares take in part of that weight.", "The empty d shell of Ba is projected on for the shares, and not for the counts.", "The d shell of Ba is wide enough to take in part of the neighbours' states, so its weight in the filled states can be too high.", "These states are calculated without spin–orbit coupling, which would split Ba 5p.", "The remaining notes are on the crystal's structure and ground state.", "In our tests on oxides, the gap in r²SCAN with a U missed measured ones by 0.5 eV on average, and was about as often too wide as too narrow.", "r²SCAN+U can choose the wrong magnetic order, or give one to a crystal that really has none."], "caution": "The crystal's structure or ground state is in some doubt; see the notes after the results.", "structure": {"cell": {"a": 5.729, "b": 13.098, "c": 12.891}, "sites": [["Ba", "8f", 0, 0.0355, 0.361], ["Ba", "8f", 0, 0.2422, 0.1074], ["Fe", "4a", 0, 0, 0], ["Fe", "8f", 0, 0.1262, 0.8469], ["O", "8e", 0.25, 0.3774, 0.25], ["O", "8f", 0, 0.0287, 0.1467], ["O", "8f", 0, 0.2356, 0.3551], ["O", "16g", 0.22, 0.1017, 0.9685]], "relaxed_in": "r²SCAN+U (U = 2.5 eV on Fe)", "starting_structure": "a guess, made by putting other elements into another crystal's structure, and relaxing or resizing it with learned potentials"}, "values": {"filled_shells": {"Ba 5p": {"electrons_per_atom": 5.9, "centre_eV": -11.26, "lower_mark_eV": -11.6, "upper_mark_eV": -10.1}, "Fe 3d": {"electrons_per_atom": 5.7, "centre_eV": -5.28, "lower_mark_eV": -7.0, "upper_mark_eV": -1.7}, "O 2p": {"electrons_per_atom": 5.1, "centre_eV": -2.64, "lower_mark_eV": -5.3, "upper_mark_eV": -1.0}}, "shares_within_0.3_eV_of_the_valence_band_top_percent": {"O 2p": 56, "Fe 3d": 36, "Ba 5d": 3, "the rest": 4}, "shares_within_0.3_eV_of_the_conduction_band_bottom_percent": {"O 2p": 67, "Fe 3d": 26, "Ba 5d": 3, "the rest": 4}, "shares_of_the_highest_filled_state_percent": {"O 2p": 65, "Fe 3d": 25, "Ba 5d": 3, "the rest": 7}, "shares_of_the_lowest_empty_state_percent": {"O 2p": 63, "Fe 3d": 28, "Ba 5d": 5, "the rest": 3}, "other_spins_edge_below_the_valence_band_top_eV": 0.71, "other_spins_edge_above_the_conduction_band_bottom_eV": 0.62, "top_and_bottom_have_opposite_spins": false}, "ground_state": {"method": "r²SCAN+U", "program": "our DFT code", "energy_above_hull_meV_per_atom": 13, "magnetic_order": "ferrimagnetic", "kind_of_order_is_decided_in_this_method": false}, "notes_on_the_results": {"notes": ["The highest energy at which Ba 5p holds most of the states is −10.78 eV, and the next band begins 3.40 eV above that.", "The remaining notes are on the crystal's structure and ground state.", "The magnetic order is undecided, since the lowest states are too close to rank with confidence.", "The electrons with a U may settle in several states, and this is the lowest that a search found in this cell."]}, "run_times": {"this_property": ["Our DFT code, r²SCAN+U single point with density of states, 2 runs (34 atoms, 108 k-points, 605-point k-mesh for the density of states, spin-polarised): 4.0 to 4.9 min each on 16 vCPUs (AMD EPYC).", "Of these, the runs added for the analysis of the shells (methods run: r²SCAN+U) used 63 vCPU-minutes.", "Of these, the runs added for the analysis of the band edges (methods run: r²SCAN+U) used 79 vCPU-minutes.", "A calculation may also rest on runs that weren't added for it."]}}